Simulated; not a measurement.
{"formula": "Y3ScRh4", "space_group": "P4/mmm", "property": "relaxed structure and formation energy", "method": {"name": "r²SCAN", "program": "dft", "known_error": "On alloys and other crystals with few anions or none in our tests, it missed measured formation enthalpies by 0.05 eV per atom and volumes by 1.5% on average. Its competing phases and elements may have used any of our builds. Put on one zero, their energies agreed within 0.13 meV per atom in nine of ten, but about one magnetic run in fifty ended in another state."}, "notes": ["A learned potential took the relaxation's first steps, and DFT finished it. No distortion of lower symmetry was looked for, except any that an order of spins or orbitals brings, so the crystal may be unstable against one.", "The hull is built from a list of measured and predicted phases of these elements, in the same method. Most of those were relaxed by a learned potential and then loosely by DFT, which in a few left the potential's cell as it was.", "In our tests the cohesive energies of 22 transition metals missed by 0.4 eV per atom on average, and a compound carries its elements' errors in proportion.", "The states at the Fermi level are averaged over about 0.1 eV.", "A label such as Y1 counts that element's sites, in the structure's order.", "The formation energy is relative to hcp Y (ferromagnetic in r²SCAN, unlike the real metal; the moments lower that metal by about 40 meV per Y atom), hcp Sc (ferromagnetic in r²SCAN, unlike the real metal; the moments lower that metal by about 40 meV per Sc atom) and fcc Rh.", "Our list of phases has no other structure of this formula, so none was compared."], "structure": {"cell": {"a": 3.34, "c": 13.681}, "sites": [["Y", "1a", 0, 0, 0], ["Y", "2g", 0, 0, 0.2563], ["Sc", "1b", 0, 0, 0.5], ["Rh", "2h", 0.5, 0.5, 0.1287], ["Rh", "2h", 0.5, 0.5, 0.3875]], "relaxed_in": "r²SCAN", "before_relaxation": {"source": "a calculated one from the Alexandria database", "space_group": "P4/mmm", "cell": {"a": 3.324, "c": 14.056}, "sites": [["Y", "1a", 0, 0, 0], ["Y", "2g", 0, 0, 0.2566], ["Sc", "1b", 0, 0, 0.5], ["Rh", "2h", 0.5, 0.5, 0.1288], ["Rh", "2h", 0.5, 0.5, 0.3879]]}}, "values": {"formation_energy_eV_per_atom": -0.903, "energy_above_hull_meV_per_atom": 21, "cohesive_energy_eV_per_atom": 5.67, "band_gap_eV": 0.0, "states_at_fermi_level_per_eV_per_atom": 0.38, "unenhanced_sommerfeld_coefficient_mJ_per_K2_per_mol_of_atoms": 0.89, "density_g_per_cm3": 7.87, "volume_Å3_per_atom": 19.07, "magnetic_order": "none", "dimensions_of_bonding": 3, "is_polar": false, "nearest_neighbours_Å": {"Sc–Rh": 2.82, "Y–Rh": 2.94}, "neighbours": {"Y1": "8 Rh at 2.95 Å and 6 Y (4 at 3.34 and 2 at 3.51 Å)", "Y2": "8 Rh (4 at 2.94 and 4 at 2.97 Å), 1 Sc at 3.33 Å and 5 Y (4 at 3.34 and 1 at 3.51 Å)", "Sc": "8 Rh at 2.82 Å, 2 Y at 3.33 Å and 4 Sc at 3.34 Å", "Rh1": "8 Y (4 at 2.94 and 4 at 2.95 Å) and 4 Rh at 3.34 Å", "Rh2": "4 Sc at 2.82 Å, 4 Y at 2.97 Å and 5 Rh (1 at 3.08 and 4 at 3.34 Å)"}, "lowest_mixture_of_other_formulas": [{"formula": "YRh", "space_group": "Pm-3m", "share_of_atoms": 0.75, "formation_energy_eV_per_atom": -0.874, "structure_is_from": "the Materials Project"}, {"formula": "ScRh", "space_group": "Pm-3m", "share_of_atoms": 0.25, "formation_energy_eV_per_atom": -1.075, "structure_is_from": "the Materials Project"}], "energy_above_that_mixture_meV_per_atom": 21}, "notes_on_the_results": {"notes": ["The relaxed crystal is itself among the listed phases, one from Alexandria.", "No lower state came from starting with parallel spins. The first, coarse run had moments, which died in the relaxation."]}, "run_times": {"relaxation_and_ground_state": ["The learned potential PET-MAD, first guess at the structure, which DFT may not use (8 atoms): 12 s on 4 vCPUs (AMD EPYC).", "r²SCAN single point, 5 runs (8 atoms): from 8 s (256 k-points, light settings) to 18 s (256 k-points, spin-polarised, light settings) on 4 vCPUs (AMD EPYC), summing to 65 s.", "r²SCAN relaxation, 3 runs (8 atoms): from 12 s (576 k-points, 4 steps) to 17 s (256 k-points, spin-polarised, 6 steps) on 16 vCPUs (AMD EPYC), summing to 45 s.", "r²SCAN single point with band energies (8 atoms, 288 k-points, bands at 162 k-points): 24 s on 4 vCPUs (AMD EPYC).", "Together these used 19 vCPU-minutes."]}}